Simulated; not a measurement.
{"formula": "HfSiO4", "space_group": "I4_1/amd", "property": "surface energy and band edges", "of": {"face": "(1 0 1)", "termination": "Hf, with 2 O at 0.31 Å beneath it as cut"}, "method": {"name": "r²SCAN on a slab, with HSE06 for the band edges that are marked so", "program": "dft", "known_error": "In our tests on ten faces, ionisation energies were on average 0.4 eV off in HSE06 and 0.8 in r²SCAN, and up to 1.1 and 1.7 too low (MgO), and seven faces' affinities 0.3 and 0.4 eV off on average, and up to 0.9 and 1.2; the surface energy is untested."}, "notes": ["The band edges are the crystal's own, and leave out the face's states in the gap.", "The cut breaks 20.5 Hf–O (2.12 to 2.26 Å) bonds per nm², for the two new faces together.", "The slab is bare and stoichiometric. A learned potential (PET-OMat) chose its cut and starting positions, from which r²SCAN relaxed it, with its middle held. A reconstruction may have been missed.", "The values leave out spin–orbit coupling.", "The remaining notes are on the crystal's structure and ground state.", "The gap in r²SCAN is typically 20 to 30% too narrow, by our tests."], "values": {"surface_energy_J_per_m2": 1.76, "ionisation_energy_eV": 6.47, "electron_affinity_eV": 0.47, "ionisation_energy_hse06_eV": 7.21, "electron_affinity_hse06_eV": -0.03, "gap_at_face_eV": 4.35, "filled_surface_states_above_valence_top_eV": 0.76, "empty_surface_states_below_conduction_bottom_eV": 0.89, "tensile_surface_stress_averaged_over_directions_N_per_m": -0.2, "outer_atoms_move_out_from_slab_middle_A": {"Hf": -0.36}}, "structure": {"origin_choice": 2, "cell": {"a": 6.582, "c": 5.971}, "sites": [["Hf", "4a", 0, 0.75, 0.125], ["Si", "4b", 0, 0.25, 0.375], ["O", "16h", 0, 0.0654, 0.1949]], "relaxed_in": "r²SCAN", "starting_structure": "a measured one from the Crystallography Open Database", "slab": {"atoms": 60, "thickness_A": 22.1, "surface_cell": {"a": 5.53, "b": 5.53, "gamma": 107.0}}}, "ground_state": {"method": "r²SCAN", "program": "dft", "energy_above_hull_meV_per_atom": 0, "magnetic_order": "none"}, "run_times": {"this_property": ["The learned potential PET-OMat, first guess at the structure, which DFT may not use (12 atoms): 11 s on 4 vCPUs (AMD EPYC).", "The learned potential PET-OMat, screening and relaxations of candidate slabs, 3 runs (at most 128 atoms): from 81 s (1 face) to 9.0 min (13 faces) on 16 vCPUs (AMD EPYC), summing to 13 min.", "r²SCAN relaxation in a fixed cell, 6 runs (9 k-points, cell with vacuum): from 28 s (48 atoms, 4 steps) to 1.9 min (72 atoms, 3 steps) on 16 vCPUs, summing to 5.7 min.", "r²SCAN single point, 4 runs (16 k-points, cell with vacuum): from 16 s (60 atoms) to 82 s (72 atoms) on 16 vCPUs (AMD EPYC), summing to 2.4 min.", "r²SCAN single point, 8 runs: from 3 s (12 atoms, 128 k-points) to 29 s (36 atoms, 16 k-points, cell with vacuum) on 4 vCPUs (AMD EPYC), summing to 2.0 min.", "r²SCAN single point with band energies, 3 runs (16 k-points, cell with vacuum): from 73 s (60 atoms, bands at 24 k-points) to 2.4 min (72 atoms, bands at 22 k-points) on 16 vCPUs (Intel Xeon), summing to 6.0 min.", "r²SCAN single point with band energies, 2 runs (12 atoms, bands at 1 k-point): 3 s (45 k-points) and 3 s (4×4×4 k-mesh) on 4 vCPUs (AMD EPYC).", "HSE06 single point with band energies (12 atoms, 45 k-points, bands at 4 k-points): 18 s on 16 vCPUs (AMD EPYC).", "HSE06 single point, 3 runs (cell with vacuum): from 3.4 min (36 atoms, 9 k-points) to 7.6 min (48 atoms, 6 k-points) on 16 vCPUs, summing to 14 min.", "Together these used 11 vCPU-hours.", "These runs were for 3 cuts of its faces together."]}}